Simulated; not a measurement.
{"formula": "Tl2MnGeBr6", "space_group": "R-3", "property": "magnetic ground state among collinear orders", "method": {"name": "r²SCAN+U+rVV10 (U = 1.7 eV on Mn)", "program": "dft", "known_error": "On oxides and halides with a U in our tests, it told rightly whether a magnet has a net moment or is an antiferromagnet in 158 of 184, missed measured ordered moments by 0.3 μB on average, and gave an order to 10 of 11 that really have none. Its competing phases and elements may have used any of our builds. Put on one zero, their energies agreed within 0.13 meV per atom in nine of ten, but about one magnetic run in fifty ended in another state."}, "notes": ["The moments are spins alone, and a site's is that within a sphere whose radius is about 0.4 of its atom's shortest bond.", "The values with spin–orbit coupling rest on a further run, with no atom moved and the spins started along c. All the others leave it out.", "In our tests on five chlorides and bromides, the gap in r²SCAN with a U was up to 1.5 eV too narrow."], "caution": "Some of these results are doubtful; see the notes after them.", "structure": {"cell": {"a": 7.622, "c": 17.997}, "sites": [["Tl", "6c", 0, 0, 0.2464], ["Mn", "3a", 0, 0, 0], ["Ge", "3b", 0, 0, 0.5], ["Br", "18f", 0.0082, 0.4354, 0.7494]], "relaxed_in": "r²SCAN+U+rVV10 (U = 1.7 eV on Mn)", "starting_structure": "a calculated one from the Alexandria database"}, "values": {"magnetic_order": "antiferromagnetic", "kind_of_order_is_decided_in_this_method": true, "net_moment_μB_per_formula_unit": 0.0, "site_moments_μB": {"Mn": [4.51, -4.51]}, "with_spin_orbit": {"sizes_of_spin_moments_μB": {"Mn": 4.51}}, "without_it_on_the_same_k_points": {"sizes_of_spin_moments_μB": {"Mn": 4.51}}, "list_of_orders": [{"order": "the ground state's order (spins opposed in 1/3 of the Mn–Mn pairs at 7.44 Å)", "energy_meV_per_magnetic_atom": -6.1}, {"order": "spins opposed in all of the Mn–Mn pairs at 7.44 Å", "energy_meV_per_magnetic_atom": -5.9}, {"order": "spins opposed in 2/3 of the Mn–Mn pairs at 7.44 Å", "energy_meV_per_magnetic_atom": -1.1}, {"order": "parallel spins", "energy_meV_per_magnetic_atom": 0}]}, "ground_state": {"method": "r²SCAN+U+rVV10", "program": "dft", "energy_above_hull_meV_per_atom": 48}, "notes_on_the_results": {"notes": ["By their coarse meshes of k-points, the list's energies can be several meV off.", "Spins are opposed in 1/3 of the Mn–Mn pairs at 7.44 Å and in 2/3 at 7.62 Å. The spins form alternating (101) layers, 6.2 Å apart. With its spins parallel, the net moment is 5.00 μB per formula unit, which counts the spin outside the spheres too.", "This is the lowest state found from four collinear starts. The list's distances and energies, per Mn, are from rougher runs with fewer k-points, on the structure relaxed from parallel spins. With the full k-points, and relaxed only where that promised a gain, this state lies 6.1 meV per Mn below parallel spins. Relaxing this order promised next to no gain, so its structure is the one to which the parallel start relaxed."]}}